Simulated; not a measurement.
{"series": "recombinative desorption, as the cover of the other sites changes (reaction: Cl* + H* → HCl(g); crystal: Si; face: (001)-2×1; a guest atom: with one P atom just under the site; at the two atoms of one dimer (Si–Cl and Si–H))", "what_changes": "the cover of the other sites", "about": "These values are gathered from the members' own records, and the series may have further members that aren't given here. A pair of members is compared in the methods that have both. The methods disagree on it if two put it in opposite orders, each by more than any stated margin, and it's otherwise too close to tell if one is within that margin. Signs are counted likewise. A percentage is null where the mean size is within the margin. Agreement between methods doesn't show that they're right.", "quantities": [{"quantity": "the largest rise on the whole way from the reactants to the products, any desorption included, in eV", "methods_and_checks": ["Plane-wave PAW DFT on slabs in the DFT code, with no zero-point terms. A learned potential proposed the structures, r²SCAN+rVV10 converged them, and any other method is a single point on those. This sort of step missed our check against measurements. Against 6 measured barriers to the desorption of H₂ from Si, Ge and diamond, and of HCl and HBr from Ge, with zero-point terms added and the lowest of our mechanisms for each, r²SCAN+rVV10 was off by 0.33 eV on average (15% of their mean size), and too high in 4. On the same structures the error was 0.34 eV (15%) in HSE06-D3(BJ), 0.43 eV (19%) in rev-vdW-DF2, 0.49 eV (21%) in RPBE. Of 8 differences over 0.3 eV between those cases, r²SCAN+rVV10 had the right sign in 8, and was off by 0.63 eV (39%) on average. Most of the references rest on desorption peaks with an assumed prefactor, and are uncertain by about 15%. The largest misses, on diamond, are each for one mechanism. RPBE has no dispersion term, so can put a state that dispersion binds, as it does a large adsorbed molecule, far too high. The methods' agreement is therefore also counted without it."], "members": [{"member": "H", "note": "The program warned of one of its states in HSE06-D3(BJ).", "r²SCAN+rVV10": 2.17, "HSE06-D3(BJ)": 2.16, "rev-vdW-DF2": 1.99, "RPBE": 1.85}, {"member": "none", "note": "No saddle was found. On a finer k-mesh, r²SCAN+rVV10 gives 2.93 eV. The program warned of one of its states in HSE06-D3(BJ).", "r²SCAN+rVV10": 2.98, "HSE06-D3(BJ)": 2.96, "rev-vdW-DF2": 2.66, "RPBE": 2.31}], "agreement": {"margin": 0.03, "all methods but RPBE": {"on_each_member's_sign": {"agree": 2, "disagree": 0}, "on_each_pair's_order": {"agree": 1, "disagree": 0}}, "all methods": {"on_each_member's_sign": {"agree": 2, "disagree": 0}, "on_each_pair's_order": {"agree": 1, "disagree": 0}}, "HSE06-D3(BJ) against r²SCAN+rVV10": {"on_each_member's_sign": {"agree": 2, "disagree": 0}, "on_each_pair's_order": {"agree": 1, "disagree": 0}, "mean_difference": -0.015, "mean_absolute_difference_as_percent_of_the_mean_size": 0.6, "mean_absolute_difference_in_changes_between_members_as_percent_of_their_mean_size": 1.2}, "rev-vdW-DF2 against r²SCAN+rVV10": {"on_each_member's_sign": {"agree": 2, "disagree": 0}, "on_each_pair's_order": {"agree": 1, "disagree": 0}, "mean_difference": -0.25, "mean_absolute_difference_as_percent_of_the_mean_size": 9.7, "mean_absolute_difference_in_changes_between_members_as_percent_of_their_mean_size": 17.3}, "RPBE against r²SCAN+rVV10": {"on_each_member's_sign": {"agree": 2, "disagree": 0}, "on_each_pair's_order": {"agree": 1, "disagree": 0}, "mean_difference": -0.495, "mean_absolute_difference_as_percent_of_the_mean_size": 19.2, "mean_absolute_difference_in_changes_between_members_as_percent_of_their_mean_size": 43.2}}}, {"quantity": "the reaction energy, in eV", "methods_and_checks": ["Plane-wave PAW DFT on slabs in the DFT code, with no zero-point terms. A learned potential proposed the structures, r²SCAN+rVV10 converged them, and any other method is a single point on those. This sort of step missed our check against measurements. Against 6 measured barriers to the desorption of H₂ from Si, Ge and diamond, and of HCl and HBr from Ge, with zero-point terms added and the lowest of our mechanisms for each, r²SCAN+rVV10 was off by 0.33 eV on average (15% of their mean size), and too high in 4. On the same structures the error was 0.34 eV (15%) in HSE06-D3(BJ), 0.43 eV (19%) in rev-vdW-DF2, 0.49 eV (21%) in RPBE. Of 8 differences over 0.3 eV between those cases, r²SCAN+rVV10 had the right sign in 8, and was off by 0.63 eV (39%) on average. Most of the references rest on desorption peaks with an assumed prefactor, and are uncertain by about 15%. The largest misses, on diamond, are each for one mechanism. RPBE has no dispersion term, so can put a state that dispersion binds, as it does a large adsorbed molecule, far too high. The methods' agreement is therefore also counted without it."], "members": [{"member": "H", "note": "The program warned of one of its states in HSE06-D3(BJ).", "r²SCAN+rVV10": 2.17, "HSE06-D3(BJ)": 2.12, "rev-vdW-DF2": 1.99, "RPBE": 1.58}, {"member": "none", "note": "On a finer k-mesh, r²SCAN+rVV10 gives 2.93 eV. The program warned of one of its states in HSE06-D3(BJ).", "r²SCAN+rVV10": 2.98, "HSE06-D3(BJ)": 2.96, "rev-vdW-DF2": 2.66, "RPBE": 2.31}], "agreement": {"margin": 0.03, "all methods but RPBE": {"on_each_member's_sign": {"agree": 2, "disagree": 0}, "on_each_pair's_order": {"agree": 1, "disagree": 0}}, "all methods": {"on_each_member's_sign": {"agree": 2, "disagree": 0}, "on_each_pair's_order": {"agree": 1, "disagree": 0}}, "HSE06-D3(BJ) against r²SCAN+rVV10": {"on_each_member's_sign": {"agree": 2, "disagree": 0}, "on_each_pair's_order": {"agree": 1, "disagree": 0}, "mean_difference": -0.035, "mean_absolute_difference_as_percent_of_the_mean_size": 1.4, "mean_absolute_difference_in_changes_between_members_as_percent_of_their_mean_size": 3.7}, "rev-vdW-DF2 against r²SCAN+rVV10": {"on_each_member's_sign": {"agree": 2, "disagree": 0}, "on_each_pair's_order": {"agree": 1, "disagree": 0}, "mean_difference": -0.25, "mean_absolute_difference_as_percent_of_the_mean_size": 9.7, "mean_absolute_difference_in_changes_between_members_as_percent_of_their_mean_size": 17.3}, "RPBE against r²SCAN+rVV10": {"on_each_member's_sign": {"agree": 2, "disagree": 0}, "on_each_pair's_order": {"agree": 1, "disagree": 0}, "mean_difference": -0.63, "mean_absolute_difference_as_percent_of_the_mean_size": 24.5, "mean_absolute_difference_in_changes_between_members_as_percent_of_their_mean_size": 9.9}}}]}